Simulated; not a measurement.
{"step": "CCCH2CH2C(O)O* → CCCH2CHC(O)O* + H*", "face": "Ir(100)", "about": "Part of a network of reactions for the thermal atomic layer deposition of Ir on itself. The slab was cut from the crystal at rev-vdW-DF2's lattice (a = 3.859 Å), and is 7.7 Å thick, with its lowest 60% of atoms held. In rev-vdW-DF2 its surface energy is 22% above that of the lowest face that was tried, (111). In rev-vdW-DF2's tests of this slab with Cl, CO and an adatom, a finer k-mesh than the energies' moved an energy of adsorption by up to 0.009 eV (0.5%), a wider cell (where the site was the same) by 0.02 eV (0.9%), and more held layers by 0.06 eV (3.3%), where the percentages are of those energies' mean size. This face is as it was cut. A real clean Ir(100) takes on a denser, nearly hexagonal top layer, which many adsorbates undo, and which wasn't calculated.", "method": "Plane-wave PAW DFT in our DFT code. rev-vdW-DF2 made the structures and vibrations, from starts that learned potentials proposed, and r²SCAN+rVV10, optB88-vdW and RPBE are single points on those structures. optB88-vdW is close kin to rev-vdW-DF2, so their agreement shows little, and RPBE has no dispersion, so it binds large fragments too weakly. A star marks what is adsorbed. Each fragment is alone in its cell on a clean face, where a film that grows is crowded and rough. Energies are electronic, with no zero-point energy unless they say so. The slab is Ir80, with its lowest 48 atoms held, in a cell of 1.19 nm² by 25 Å, with a dipole correction. Its k-mesh is 2×2 shifted for structures and 3×3 shifted for energies, which are extrapolated from a Gaussian smearing of 0.2 eV. Each energy had a search for lower electronic states. rev-vdW-DF2's also tested for a magnet, and the other methods have spin only where it found one. Wavenumbers are with the slab held still, so by the reduced mass the stretch of a bond to one of its atoms is too low, by up to about half where that atom is much the lighter. Reactants and products are each at their lowest found, and apart, from runs that aren't among those timed here. Atoms count as bonded within 1.22 times the sum of their covalent radii plus 0.1 Å, and hollows of different stacking aren't told apart.", "search": "The learned potential PET-MAD began 18 scans and 40 guesses with the bonds half made, and refined the lowest, which it also tried at 24 other places. Another learned potential climbed from 32 copies of the lowest tops. DFT tried 1 of the lowest paths, and a lower one may exist. Moves between sites and conformers are taken to be faster than the step. One calculator jumped between all these structures, which is the likely cause of any warning on its trajectory's energy.", "known_errors": ["Against 15 barriers of small molecules on Ru, Rh, Ir and NiAl, derived from measurements (three are those of functionals that match molecular beams, one of them RPBE), the mean absolute error was 0.41 eV (46% of the mean size) in rev-vdW-DF2, 0.50 (55%) in r²SCAN+rVV10, 0.35 (39%) in optB88-vdW and 0.16 (18%) in RPBE. On average rev-vdW-DF2 put the 7 from the gas 0.56 eV (77%) too low, the 5 splittings on the surface 0.29 eV (31%) too low and the 3 recombinations 0.28 eV (22%) too high. In rev-vdW-DF2, 29 differences between them of over 0.2 eV (0.87 on average) were 58% off, and 86% had the right sign. So rev-vdW-DF2 missed our pass mark (0.2 eV and 25%, with differences under 50% off and 85% right in sign). RPBE met it. Trends between faces are barely tested. No measured case had a halogen, a precursor or a large ligand, or was on Mo or a silicide.", "A random 162 steps were searched again on PET-MAD alone, about three times as hard and from another seed. In rev-vdW-DF2 its top was over 0.1 eV lower (about 14% of a typical barrier) in 24, and that much higher in 11. Only 10 of the lower ones were converged saddles that lead to the products, and those were at most 0.5 eV lower.", "As a test of the program alone, VASP made r²SCAN+rVV10 single points on the same structures for 1099 steps of smaller fragments without spin. Its barriers differed from our DFT code's by a mean 0.004 eV (0.6% of their mean size), and by at most 0.03."], "outcome": "The top is a saddle that was converged on DFT's forces, with a negative curvature along its mode. DFT relaxations from its two sides gave the structures before and after it. Those could stop at 0.05 eV/Å, so either may be a shelf and no true minimum.", "top_above_the_reactants_eV": {"rev-vdW-DF2": 0.96, "r²SCAN+rVV10": 0.88, "optB88-vdW": 1.12, "RPBE": 1.36, "range": "0.48 eV, 44% of their mean size (0.24 eV without RPBE)"}, "reaction_energy_eV": {"rev-vdW-DF2": 0.01, "r²SCAN+rVV10": -0.16, "optB88-vdW": 0.11, "RPBE": 0.4, "range": "0.56 eV, 329% of their mean size (0.27 eV without RPBE)", "signs": "differ"}, "rates": {"about": "By transition-state theory, at kT/h over the highest in free energy of the top and the two sides, with no tunnelling, diffusion or count of equivalent paths. Where two fragments meet, a constant is per site, and is to be multiplied by both coverages. The adsorbate's atoms vibrate harmonically on a rigid slab, with imaginary modes and those under 50 cm⁻¹ raised to that, which understates the entropy of what is loosely bound.", "°C": [200, 300, 400], "forward": {"rev-vdW-DF2_zero_point_change_to_the_top_eV": -0.2, "rev-vdW-DF2_prefactor_over_the_top_at_300_°C_per_s": "1.6e+12", "log10_rate_constant_per_s": {"rev-vdW-DF2": [4.0, 5.5, 6.6], "r²SCAN+rVV10": [4.9, 6.2, 7.1], "optB88-vdW": [2.4, 4.1, 5.4], "RPBE": [-0.2, 2.0, 3.6], "range": [5.1, 4.2, 3.5], "range_without_RPBE": [2.5, 2.1, 1.7]}}, "backward": {"rev-vdW-DF2_zero_point_change_to_the_top_eV": -0.05, "rev-vdW-DF2_prefactor_over_the_top_at_300_°C_per_s": "1.1e+13", "log10_rate_constant_per_s": {"rev-vdW-DF2": [3.4, 5.1, 6.3], "r²SCAN+rVV10": [2.4, 4.3, 5.6], "optB88-vdW": [2.8, 4.6, 5.9], "RPBE": [3.3, 5.1, 6.3], "range": [1.0, 0.8, 0.7], "range_without_RPBE": [1.0, 0.8, 0.7]}}}, "in_rev-vdW-DF2": {"apart": {"CCCH2CH2C(O)O*": "C to 4 Ir; C to 2 Ir; O to 1 Ir (×2)", "CCCH2CHC(O)O*": "C to 2 Ir (×2); C to 1 Ir; O to 1 Ir; O to 2 Ir", "H*": "H to 2 Ir"}, "along_the_path": {"before": {"eV_against_the_top_on_the_structures_mesh": -0.83, "parting_C6–H8_Å": 1.1, "bonded": "C to 3 Ir; C to 2 Ir; O to 1 Ir; O to 2 Ir"}, "top": {"eV_against_the_top_on_the_structures_mesh": 0.0, "parting_C6–H8_Å": 1.41, "bonded": "C to 4 Ir; C to 2 Ir; C to 1 Ir (×2); H to 1 Ir; O to 2 Ir; O to 1 Ir"}, "after": {"eV_against_the_top_on_the_structures_mesh": -0.54, "parting_C6–H8_Å": 2.37, "bonded": "C to 4 Ir; C to 2 Ir; C to 1 Ir; H to 2 Ir; O to 2 Ir; O to 1 Ir"}}, "at_the_top": {"bonds_to_the_slab_Å": {"C1–Ir(s)": [2.04, 2.08, 2.4, 2.46], "C2–Ir(s)": [2.07, 2.09], "C6–Ir(s)": [2.41], "H8–Ir(s)": [1.76], "C9–Ir(s)": [2.42], "O10–Ir(s)": [2.12, 2.19], "O11–Ir(s)": [2.14]}, "own_bonds_Å": {"C1–C2": 1.42, "C2–C3": 1.52, "C3–C6": 1.55, "C6–C9": 1.48, "C9–O10": 1.36, "C9–O11": 1.29}, "bader_charge_e": -1.11, "bader_charges_e": {"C1": -0.32, "C2": -0.24, "C3": 0.08, "C6": -0.06, "C9": 1.25, "O10": -1.0, "O11": -1.04}, "work_function_eV": {"clean": 5.81, "with_it": 5.05}, "d_band_centre_of_the_bonded_atoms_when_clean_eV": -2.02, "largest_move_of_a_slab_atom_Å": 0.14, "wavenumbers_cm-1": "728i 133 171 199 233 294 308 333 381 391 437 451 502 580 604 635 727 781 846 912 937 1060 1125 1178 1199 1258 1282 1341 1394 1589 2935 2986 3031", "structure_Å": "C1 0.00 0.00 1.19; C2 -1.37 -0.02 1.57; C3 -2.25 0.34 2.75; H4 -2.56 -0.58 3.27; H5 -1.67 0.95 3.47; C6 -3.52 1.16 2.38; H7 -4.32 1.12 3.14; H8 -4.13 0.25 1.50; C9 -3.28 2.55 1.92; O10 -1.99 2.80 1.58; O11 -4.08 3.55 2.11; Ir(s) 1.08 -1.35 0.10; Ir(s) 1.10 1.37 0.08; Ir(s) -1.69 -1.40 0.07; Ir(s) -1.59 1.34 0.00; Ir(s) -4.37 1.34 0.13; Ir(s) -1.59 4.21 0.04; Ir(s) -4.42 4.17 0.09"}}, "run_times": ["a search for a fragment's poses with the learned potential PET-MAD (91 atoms): 639 s on 16 vCPUs (Intel Xeon).", "a search for a step's saddles with the learned potential PET-MAD (91 atoms): 905 s on 16 vCPUs (AMD EPYC).", "rev-vdW-DF2 search for a saddle and its ends in our DFT code, with the learned potential PET-MAD choosing the steps (91 atoms): 1,030 s on 16 vCPUs (Intel Xeon).", "rev-vdW-DF2 relaxation of a slab in our DFT code (80 atoms): 58 s on 16 vCPUs (Intel Xeon).", "rev-vdW-DF2 single point on a slab in our DFT code, with a search for lower electronic states, 3 runs (80 to 91 atoms): 29 to 877 s each on 16 vCPUs (AMD EPYC, Intel Xeon).", "r²SCAN+rVV10 single point on a slab in our DFT code, with a search for lower electronic states, 2 runs (80 to 91 atoms): 193 to 622 s each on 16 vCPUs (AMD EPYC).", "optB88-vdW single point on a slab in our DFT code, with a search for lower electronic states, 2 runs (80 to 91 atoms): 49 to 78 s each on 16 vCPUs (AMD EPYC).", "RPBE single point on a slab in our DFT code, with a search for lower electronic states, 2 runs (80 to 91 atoms): 56 to 95 s each on 16 vCPUs (AMD EPYC, Intel Xeon).", "searches for saddles and their ends with a learned potential, and not DFT (91 atoms): 24 s on one shared H100.", "rev-vdW-DF2 force constants of an adsorbate by finite differences in our DFT code, 2 runs (91 atoms): 669 to 813 s each on 16 vCPUs (AMD EPYC)."]}